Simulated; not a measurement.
{"formula": "AlCrSe3", "space_group": "P2_1/m", "property": "altermagnetism and spin splitting", "method": {"name": "r²SCAN+rVV10", "program": "dft", "known_error": "Its classing of a given order agreed with a second analysis for all 137 antiferromagnets in our tests, so it is as sure as the calculated order and structure."}, "notes": ["The remaining notes are on the crystal's structure and ground state.", "Without a U, the gap in r²SCAN+rVV10 of a compound with moments on an open d shell can be several times too narrow.", "r²SCAN+rVV10 can choose the wrong magnetic order, or give one to a crystal that really has none."], "caution": "The crystal's structure or ground state is in some doubt; see the notes after the results.", "values": {"is_altermagnet": false, "largest_spin_moment_within_a_sphere_μB": 2.92}, "structure": {"cell": {"a": 6.253, "b": 3.726, "c": 10.147, "beta": 96.9}, "sites": [["Al", "2e", 0.0144, 0.25, 0.2468], ["Cr", "2e", 0.5336, 0.25, 0.6635], ["Se", "2e", 0.2659, 0.25, 0.4488], ["Se", "2e", 0.6383, 0.25, 0.2179], ["Se", "2e", 0.8356, 0.25, 0.8573]], "relaxed_in": "r²SCAN+rVV10", "starting_structure": "a calculated one from the Alexandria database"}, "ground_state": {"method": "r²SCAN+rVV10", "program": "dft", "energy_above_hull_meV_per_atom": 60, "magnetic_order": "antiferromagnetic"}, "notes_on_the_results": {"notes": ["In the calculated order, spins are parallel out to 3.78 Å, and opposed in all of the Cr–Cr pairs at 6.25 Å and in none at 6.49 Å. The real crystal's pattern can be another.", "It isn't an altermagnet, since a translation takes one spin's atoms to the other's, which makes the two spins' bands the same at every k-point. None of the orders that were searched is one.", "The remaining notes are on the crystal's structure and ground state.", "The crystal lies 60 meV per atom above another structure of this formula, one built by analogy with a form of GaCrSe₃, in space group Pnma."]}}